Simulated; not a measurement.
{"formula": "NbZnGaAl", "space_group": "I-4m2", "property": "optical response and colour of a metal", "method": {"name": "r²SCAN", "program": "dft", "known_error": "In our tests on 21 metals, its reflectance near 633 nm missed the measured one by 4 percentage points in the median, but by 19 to 28 in copper, TiN and AuAl₂, and in an earlier test by 38 in VN."}, "notes": ["The spectrum is that of independent particles, without local fields or spin–orbit coupling. The free electrons' damping isn't calculated, but taken as 0.1 eV. The transitions between bands are smeared by 0.1 eV, and their lifetimes, which would smooth peaks and dips, are left out.", "A reflectance is a flat surface's at normal incidence, and the colour is that of its mirror reflection in daylight. They and ε are means over polarisations. The film is free-standing and has that mean ε, and the sunlight is AM1.5G. The sphere is far smaller than the wavelength, and a value for a range is a mean over photon energy.", "The lowest plasmon is taken as the first energy at which ε₁ rises through zero with an ε₂ under 2, or under 5 if that zero is sharp. The strongest peak of energy loss can lie far higher. Over 8 eV ε₁ often grazes zero, so the plasmon can be many eV wide, and another zero could have counted. Its energy hasn't been tested against measurement."], "structure": {"cell": {"a": 3.744, "c": 8.939}, "sites": [["Nb", "2a", 0, 0, 0], ["Zn", "2c", 0, 0.5, 0.25], ["Ga", "2b", 0, 0, 0.5], ["Al", "2d", 0, 0.5, 0.75]], "relaxed_in": "r²SCAN", "starting_structure": "a calculated one from the Alexandria database"}, "values": {"unscreened_plasma_energy_of_free_electrons_eV": 4.23, "polarisation_of_plasmon_and_onset": "none, as they are those of the mean ε", "lowest_plasmon_eV": 16.15, "interband_onset_eV": null, "reflectance_percent": {"450 nm": 45, "550 nm": 44, "633 nm": 46, "650 nm": 46}, "permittivity_at_633_nm": {"ε1": 12, "ε2": 19}, "interband_ε2": {"0.5 eV": 8.6, "0.75 eV": 19, "1 eV": 26, "1.25 eV": 19, "1.5 eV": 9.6, "2 eV": 18, "3 eV": 21, "5 eV": 20}, "colour_CIELAB": {"L*": 73, "a*": 2, "b*": -1, "C*": 2}, "sunlight_absorbed_by_an_opaque_piece_percent": 52, "daylight_through_a_10_nm_film_percent": 27, "width_of_hyperbolic_range_eV": 0.0, "absorption_of_a_small_sphere_in_water_um2_per_um3": {"400 to 700 nm": 8.9, "700 to 1350 nm": 6.5}, "mean_interband_ε2_from_800_to_2500_nm": 18}, "ground_state": {"method": "r²SCAN", "program": "dft", "energy_above_hull_meV_per_atom": 80, "magnetic_order": "none"}, "notes_on_the_results": {"notes": ["The free electrons' plasma energy is 4.23 eV (4.2 across c and 4.3 along c). The mean ε₁ first rises through zero at 0.71 eV, but with an ε₂ of 23 that is too damped to count as a plasmon. The lowest zero that is sharp, or has little loss, is the plasmon at 16.15 eV.", "Up to 8 eV, the mean ε₂ of the transitions between bands has local peaks of 26 at 1.0 eV, 18 at 2.0 eV, 24 at 3.1 eV and 24 at 4.8 eV. It is already over 1 at 0.3 eV, the lowest energy that is looked at, so no onset is given. A clear window, in which it stays under 1 just above the plasmon, is looked for only where the plasmon lies under 5 eV.", "At 633 nm, by axis, ε is 11 + 14i across c and 13 + 29i along c. Depending on the polarisation, it reflects 42% across c and 55% along c, a contrast of 13 points.", "Between 0.5 and 5 eV, a small sphere of it in water absorbs with its most prominent peak at 1.45 eV, where its cross-section for each volume is 9.9 μm² per μm³ and ε is 0.69 + 12i for the polarisation that absorbs most. By 5 eV that cross-section has risen further, to 26. The sphere's plasmon needs ε₁ near −3.5 and a small ε₂.", "From 4.93 eV to 5.40 eV, ε₁ is negative for one polarisation and positive for another, and that is the widest of several such stretches. But to count as hyperbolic it has to be larger in size than ε₂ in both, and no such range is 0.05 eV wide. Within that stretch it comes nearest at 5.16 eV, where ε is −8.2 + 19i across c and 2.0 + 17i along c."]}, "run_times": {"this_property": ["r²SCAN single point with independent-particle optics (4 atoms, 972 k-points, 486-point k-mesh for the optics, 46 bands, k·p interpolation between the k-points): 25 s on 4 vCPUs (AMD EPYC)."]}}